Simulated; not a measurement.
{"formula": "Mg2Ir3P", "space_group": "R-3m", "property": "Mössbauer parameters", "of": {"nucleus": "193Ir"}, "method": {"name": "r²SCAN", "program": "dft", "known_error": "These runs use's own PAW data, which differ from the ground state's."}, "notes": ["Spin–orbit coupling is left out, which can move the gradients at and beside Ir. In our tests it moved some heavy elements' by next to nothing, and Bi's in Bi₂Se₃ by over half."], "values": {"sites": {"Ir": {"isomer_shift_mm_per_s": 0.14, "quadrupole_splitting_mm_per_s": -3.34, "Vzz_1e21_V_per_m2": -21.2, "asymmetry": 0.35, "Vzz_axis": "at 54° to its shortest bond (to P)"}}}, "structure": {"cell": {"a": 5.373, "c": 10.936}, "sites": [["Mg", "6c", 0, 0, 0.375], ["Ir", "9d", 0.5, 0, 0.5], ["P", "3a", 0, 0, 0]], "relaxed_in": "r²SCAN", "starting_structure": "a calculated one from the Alexandria database"}, "ground_state": {"method": "r²SCAN", "program": "dft", "energy_above_hull_meV_per_atom": 24, "magnetic_order": "none"}, "notes_on_the_results": {"notes": ["The parameters are for atoms at rest. Velocities are for the γ ray of 73 keV. The splitting has the sign of eQVzz, for the ground level's tabulated quadrupole moment Q of +751 mb (Stone, IAEA, INDC(NDS)-0833, 2021).", "By Löwdin's projections in the DFT code, Ir's d orbitals hold 8.31 electrons, and dxy + dx²−y² − (dxz + dyz)/2 − dz² is +0.25, with z along the axis of Vzz. These counts move charge from anions to cations, so they compare only between sites with like neighbours, and to about 0.03 electron. A positive imbalance makes Vzz more positive, but uneven p orbitals, which aren't counted, often outweigh it.", "The isomer shift is against Ir metal, from the density at the nucleus by a straight line that is fitted to the measured shifts of 7 sites. So few sites make the known error itself unsure, and five of them are complex ions, which we calculated in salts of our own choice."]}, "run_times": {"this_property": ["r²SCAN single point with electric field gradients (6 atoms, 17×17×17 k-mesh): 73 s on 4 vCPUs (Intel Xeon).", "r²SCAN single point with electric field gradients on a coarser k-mesh as a check (6 atoms, 13×13×13 k-mesh): 18 s on 4 vCPUs (Intel Xeon).", "r²SCAN single point (6 atoms, 11×11×11 k-mesh): 15 s on 4 vCPUs (AMD EPYC).", "Together these used 7.1 vCPU-minutes."]}}